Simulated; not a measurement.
{"formula": "Rb3Ce2ThS6", "space_group": "C2/m", "property": "plasma frequency and Fermi velocity", "method": {"name": "r²SCAN+rVV10", "program": "The DFT code and BoltzTraP2 26.3.1", "known_error": "In our tests on 28 metals, its plasma frequencies missed the measured ones by 13% in the median and were mostly too high, most of all in the magnets Fe and FeSn, at 1.7 and 2.6 times the measured."}, "notes": ["BoltzTraP2 interpolated the bands from 695 irreducible k-points. The sums over the Fermi surface are at 300 K, without spin–orbit coupling. The plasma frequency is Drude's, unscreened. All electrons are taken to have one mean free path λ, which isn't calculated. Correlations that make electrons heavier are left out.", "These are the figures of the magnetic order that is given, and can change much with that order.", "Where Ce's 4f states lie at the Fermi level, their correlation can make the real velocity and plasma frequency far lower.", "The remaining notes are on the crystal's structure and ground state.", "r²SCAN leaves the 4f electron of trivalent Ce at the Fermi level, which can make an insulator a metal. A partly filled 4f shell has several states in r²SCAN, and a calculation can end in one that is up to 0.1 eV per atom above the lowest.", "r²SCAN+rVV10 can give a metal moments that are too large, or that the real one lacks, and can choose the wrong order."], "caution": "The crystal's structure or ground state is in some doubt; see the notes after the results.", "values": {"plasma_frequency_eV": 0.85, "rms_fermi_velocity_1e5_m_per_s": 1.11, "resistivity_times_mean_free_path_1e-16_ohm_m2": 85.5, "lowest_plasma_frequency_eV": 0.46, "highest_plasma_frequency_eV": 1.0, "resistivity_times_mean_free_path_along_best_axis_1e-16_ohm_m2": 62.6, "resistivity_times_mean_free_path_along_worst_axis_1e-16_ohm_m2": 259}, "structure": {"cell": {"a": 7.289, "b": 12.625, "c": 7.998, "beta": 107.68}, "sites": [["Rb", "2a", 0, 0, 0], ["Rb", "4g", 0, 0.3309, 0], ["Ce", "4h", 0, 0.1665, 0.5], ["Th", "2d", 0, 0.5, 0.5], ["S", "4i", 0.2424, 0, 0.7021], ["S", "8j", 0.2297, 0.3375, 0.7013]], "relaxed_in": "r²SCAN+rVV10", "starting_structure": "a calculated one from the Alexandria database"}, "ground_state": {"method": "r²SCAN+rVV10", "program": "dft", "energy_above_hull_meV_per_atom": 19, "magnetic_order": "antiferromagnetic", "kind_of_order_is_decided_in_this_method": false}, "notes_on_the_results": {"notes": ["The plasma frequency is 1.00 eV along a, 0.98 along b and 0.46 normal to the ab plane, with a root mean square of 0.85. On their own k-mesh, these sums have 0.66 states per eV and atom at the Fermi level.", "The resistivity times λ is 62.6 × 10⁻¹⁶ Ω m² along a, 65.6 along b and 259 normal to the ab plane, with a harmonic mean of 85.5.", "The remaining notes are on the crystal's structure and ground state.", "The magnetic order is undecided, since the lowest states are too close to rank with confidence.", "The ground state's Fermi level lies about 0.3 eV above a gap of about 0.4 eV, with 2 electrons between them for every 24 atoms."]}, "run_times": {"this_property": ["r²SCAN+rVV10 single point with band energies, 8 runs (24 atoms, 147 k-points, spin-polarised): from 3.1 min to 12 min (both of those: bands at 320 k-points) on 16 vCPUs, summing to 66 min.", "BoltzTraP2, band interpolation and Boltzmann transport, 4 runs (24 atoms, 24 bands): from 5 s (95 irreducible k-points) to 7 s (267 irreducible k-points) on 4 vCPUs (Intel Xeon), summing to 24 s.", "Together these used 18 vCPU-hours."]}}